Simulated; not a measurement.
{"property": "formation energy and charge levels of a defect in a 2D semiconductor or insulator", "host": "monolayer HfS₂ (1T)", "formula": "HfS2", "defect": "an adatom of Ru", "symbol": "Ru_ad", "series": ["Adatoms on monolayer HfS₂, with what is put in changing", "Monolayers with Ru as an adatom, with the host changing"], "method": "Plane-wave PAW DFT in our DFT code, on a free-standing monolayer that repeats only in its plane, with no symmetry and no vibrations. r²SCAN+rVV10 made 112 rough relaxations in a cell of 36 sites at one k-point, from different sites, remade bonds, random moves and net spins, and from the lowest neutral shapes among 120 relaxations in a learned potential. The search had no starts from the learned potential PET-MAD. In 3,051 other cases its starts gave a neutral form over 0.1 eV (4% of a typical gap) below the other first starts' in 1.0%, and such a form of another defect in 2.4%. That test covered only neutral states. r²SCAN+rVV10 relaxed the lowest few at each charge in the main cell of 108 sites at Γ, and HSE06, which has no dispersion here, relaxed the lowest few of those, and each charge's shape at the next. r²SCAN+rVV10 also tried HSE06's lowest. rev-vdW-DF2 relaxed only r²SCAN+rVV10's lowest, or failing that HSE06's. Each of these three functionals has its own lattice, which is held. Forces were brought under 0.025 eV/Å. The charges from −2 to +2 were tried. The screened hybrid is a single point on HSE06's structure. It is r²SCAN with a share of exact exchange that follows the sheet's calculated screening, from 10% at short range to 100% at long range. Spin–orbit coupling is only in the values that name it, which are single points with any moment along the normal. Each listed charge's lowest state in the main cell was tested by our DFT code's search for lower electronic states. A charged cell is corrected to a lone defect by our own form of the dielectric-slab correction (after Komsa and others, Phys. Rev. X 4, 031044), with r²SCAN+rVV10's static polarisabilities and the far atoms' potentials. VASP 6.6.1 repeated r²SCAN+rVV10's structures as single points.", "lab_check_and_known_error": "This kind missed its lab check for levels, sites and ionisation energies, and passed it for the type of doping. The levels were measured by tunnelling in Mo and W dichalcogenides on substrates, while these sheets are free, and are themselves uncertain by 0.1 to 0.35 eV. With spin–orbit shifts added, HSE06's one-electron levels missed 21 measured depths by 0.30 eV on average (14% of the gap, against a mark of 10%), mostly by being shallower, and ordered 87% of clearly different pairs rightly. Its charge transition levels missed 12 by 0.29 eV (15%), the screened hybrid's by 0.27 (14%), and both ordered only 55% rightly. HSE06 had the measured type of doping in 24 of 26 cases, and the site, shape or spin in 10 of 14, some of them measured on thicker crystals, and two hosts' ionisation energies missed by 3% on average. Before doubtful measurements were set aside those were 25 of 29, 10 of 15 and, for three hosts, 6%. No formation energy was checked against a measurement. In r²SCAN+rVV10, and mostly in Mo and W dichalcogenides, a cell about twice as large moved formation energies and levels by 0.02 eV on average (under 1% of the mean energy or gap), though a shallow carrier's can move by 0.2. In that functional VASP repeated 49 formation energies to 0.02 eV on average (0.7% of their mean size), and 99 levels to under 0.01 eV (0.3% of the gap). In 59 cases from across this kind, a search with three times the starts found an HSE06 state that was over 0.1 eV lower (4% of a typical gap) at 10 of 195 charges, by up to 0.85 eV, though at none in a Mo or W dichalcogenide.", "definitions": "A defect counts as named while its guests stay near their sites and no other atom leaves its own by most of a bond. Other defects of the same atoms, such as swaps, weren't searched in full. Charge transition levels are thermodynamic, between the lowest shapes and spins found at each charge, and include the weakly screened energy of charging a sheet in vacuum. Of the band gaps, only the screened hybrid's and G₀W₀'s have that energy too, so a level just beyond another method's edge (a negative depth) can be inside a free sheet's gap. The screened hybrid's depths can be a few tenths of an eV too large, as its gap is mostly wider than G₀W₀'s and lacks spin–orbit coupling. A substrate or a dielectric would narrow the gap, and make donors and acceptors shallower. A carrier spreads over the cell if its mean weight on the outer half of the atoms is over 60% of that on all. A charge that is only such a carrier isn't counted, and a method that doesn't hold a charge has no value for its levels. A defect that is positive at mid-gap acts as a donor, and one that is negative as an acceptor, while a neutral one may still be a deep trap. There two charges are given where a level lies within 0.1 eV, and a neutral defect's spread carrier counts as given up. The screening length is 2π times the in-plane polarisability. One-electron levels are Kohn–Sham eigenvalues above that method's valence band, aligned by the far atoms with no charge correction. They're among the ten bands on either side of the last filled one, less those that spread over the cell. Without spin or spin–orbit coupling each holds two electrons. HSE06's solid reservoirs have r²SCAN+rVV10's cells, which are scaled to its own minimum unless they hold layers, chains or molecules. In a limit that is rich in one of the host's elements, the monolayer sets the other's, and no further compound is considered. A method in which the monolayer is unstable against its elements has no such limits. Heights count from the bent sheet, and nearest atoms are in Å from the defect's middle, with z along the normal. Moments are Hirshfeld's. A small v is a vacancy.", "notes": ["HSE06 suits metals poorly, so its formation energies that rest on metallic Ru are less sure, though the levels don't rest on that. In HSE06, r²SCAN+rVV10 and rev-vdW-DF2 that metal has a cohesion of about 5.3, 6.7 and 7.2 eV an atom.", "Ru_ad(+1) is counted, in r²SCAN+rVV10 and the runs that start from it, with a net spin of 1 μB.", "In HSE06 the charge -1 is stable over less than 0.15 eV, which is within the method's error.", "In the screened hybrid the charge -2 is stable over less than 0.15 eV, which is within the method's error."], "host_values": {"lattice_constants_Å": {"HSE06": [3.649], "r²SCAN+rVV10": [3.633], "rev-vdW-DF2": [3.629]}, "bonds_in_HSE06_Å": {"Hf–S": [2.55]}, "band_gap_eV": {"HSE06": 2.18, "screened hybrid": 3.05, "r²SCAN+rVV10": 1.63, "rev-vdW-DF2": 1.22, "r²SCAN+rVV10 with spin–orbit coupling": 1.56, "G₀W₀ from r²SCAN, on HSE06's structure": 3.04}, "valence_band_from_the_vacuum_eV": {"HSE06": -7.06, "screened hybrid": -7.5, "r²SCAN+rVV10": -6.71, "rev-vdW-DF2": -6.52, "r²SCAN+rVV10 with spin–orbit coupling": -6.64}, "static_screening_length_in_r²SCAN+rVV10_Å": 101.8, "carriers_trapped_by_the_perfect_sheet": {"about": "In the same cells and methods, the sheet with no defect was searched for a pair of holes or of electrons that traps itself, from joined atoms and broken bonds, and in HSE06 for a single carrier, from a few distortions. A positive depth means that they are lower trapped than in the band, and a negative one that the state is metastable. No barrier to trapping was calculated, and none of this was checked against a measurement.", "states": [{"carriers": "two holes", "structure_in_HSE06": "Of the host's atoms, these have drawn together: S–S from 3.65 to 2.09 Å. Of the host's atoms, these have drawn apart: Hf–S from 2.55 to 3.66 Å (×2). The sheet bends by 0.2 Å across the cell.", "transition": "(+2/0)", "above_the_valence_band_eV": {"HSE06": -0.27, "screened hybrid": 0.06, "r²SCAN+rVV10": -0.7}}]}, "formation_energy_eV_per_formula_unit": {"HSE06": -5.32, "r²SCAN+rVV10": -5.21, "rev-vdW-DF2": -4.72}}, "formation_energy_when_neutral_eV": {"from hcp Ru": {"HSE06": 1.52, "r²SCAN+rVV10": 2.1, "rev-vdW-DF2": 2.19, "r²SCAN+rVV10 in VASP": 2.1}}, "energy_released_as_the_free_neutral_atom_joins_the_sheet_eV": {"HSE06": 3.76, "r²SCAN+rVV10": 4.57, "rev-vdW-DF2": 4.97}, "charge_with_the_Fermi_level_at_mid_gap": {"HSE06": "0", "screened hybrid": "0", "r²SCAN+rVV10": "0", "rev-vdW-DF2": "0"}, "charges_stable_within_the_gap": {"HSE06": [2, 1, 0, -1], "screened hybrid": [2, 1, 0, -1, -2]}, "charge_transition_levels": [{"transition": "(+2/+1)", "caution": "Some of these results are doubtful; see the notes after them.", "from_the_vacuum_eV": {"HSE06": -6.74, "screened hybrid": -6.87, "r²SCAN+rVV10": -6.73, "rev-vdW-DF2": -6.73, "r²SCAN+rVV10 with spin–orbit coupling": -6.72, "r²SCAN+rVV10 in VASP": -6.73}, "above_the_valence_band_eV": {"HSE06": 0.32, "screened hybrid": 0.63, "r²SCAN+rVV10": -0.02, "rev-vdW-DF2": -0.21, "r²SCAN+rVV10 with spin–orbit coupling": -0.08}, "below_the_conduction_band_eV": {"HSE06": 1.87, "screened hybrid": 2.43, "r²SCAN+rVV10": 1.65, "rev-vdW-DF2": 1.43, "r²SCAN+rVV10 with spin–orbit coupling": 1.64}, "notes_on_the_results": {"caution": ["At the charge +1, r²SCAN+rVV10 has another shape or spin than HSE06, and rev-vdW-DF2 starts from that."]}}, {"transition": "(+1/0)", "caution": "Some of these results are doubtful; see the notes after them.", "from_the_vacuum_eV": {"HSE06": -6.47, "screened hybrid": -6.53, "r²SCAN+rVV10": -6.51, "rev-vdW-DF2": -6.35, "r²SCAN+rVV10 with spin–orbit coupling": -6.5, "r²SCAN+rVV10 in VASP": -6.52}, "above_the_valence_band_eV": {"HSE06": 0.59, "screened hybrid": 0.96, "r²SCAN+rVV10": 0.2, "rev-vdW-DF2": 0.17, "r²SCAN+rVV10 with spin–orbit coupling": 0.14}, "below_the_conduction_band_eV": {"HSE06": 1.59, "screened hybrid": 2.09, "r²SCAN+rVV10": 1.43, "rev-vdW-DF2": 1.05, "r²SCAN+rVV10 with spin–orbit coupling": 1.42}, "notes_on_the_results": {"caution": ["At the charge +1, r²SCAN+rVV10 has another shape or spin than HSE06, and rev-vdW-DF2 starts from that."]}}, {"transition": "(0/-1)", "from_the_vacuum_eV": {"HSE06": -4.88, "screened hybrid": -4.9, "r²SCAN+rVV10": -4.99, "rev-vdW-DF2": -5.29, "r²SCAN+rVV10 with spin–orbit coupling": -4.99, "r²SCAN+rVV10 in VASP": -5.0}, "above_the_valence_band_eV": {"HSE06": 2.18, "screened hybrid": 2.59, "r²SCAN+rVV10": 1.72, "rev-vdW-DF2": 1.23, "r²SCAN+rVV10 with spin–orbit coupling": 1.66}, "below_the_conduction_band_eV": {"HSE06": 0.0, "screened hybrid": 0.46, "r²SCAN+rVV10": -0.09, "rev-vdW-DF2": -0.01, "r²SCAN+rVV10 with spin–orbit coupling": -0.09}}, {"transition": "(-1/-2)", "from_the_vacuum_eV": {"HSE06": -4.38, "screened hybrid": -4.45, "r²SCAN+rVV10": -4.55, "rev-vdW-DF2": -4.82, "r²SCAN+rVV10 with spin–orbit coupling": -4.55, "r²SCAN+rVV10 in VASP": -4.56}, "above_the_valence_band_eV": {"HSE06": 2.68, "screened hybrid": 3.05, "r²SCAN+rVV10": 2.16, "rev-vdW-DF2": 1.7, "r²SCAN+rVV10 with spin–orbit coupling": 2.09}, "below_the_conduction_band_eV": {"HSE06": -0.49, "screened hybrid": 0.01, "r²SCAN+rVV10": -0.53, "rev-vdW-DF2": -0.48, "r²SCAN+rVV10 with spin–orbit coupling": -0.53}}], "agreement_of_the_methods": "HSE06, r²SCAN+rVV10 and rev-vdW-DF2 agree on the sign of the formation energy from the elements, and span 0.67 eV, or 31% of the largest. HSE06, screened hybrid, r²SCAN+rVV10 and rev-vdW-DF2 agree on its charge at mid-gap. From the vacuum, the 4 functionals' (+2/+1) levels span 0.14 eV, or 6% of HSE06's gap. From the vacuum, the 4 functionals' (+1/0) levels span 0.18 eV, or 8% of HSE06's gap. From the vacuum, the 4 functionals' (0/-1) levels span 0.41 eV, or 19% of HSE06's gap. From the vacuum, the 4 functionals' (-1/-2) levels span 0.44 eV, or 20% of HSE06's gap.", "states": [{"charge": 2, "method": "HSE06", "net_spin_μB": 0, "structure": "One Ru lies 1.01 Å beyond the sheet's outer plane of atoms, in line with a site of Hf along the normal, with 3 S at 2.26 Å and 1 Hf at 2.74 Å. The sheet bends by 0.2 Å across the cell.", "Bader_charges_e": ["Ru +0.60"], "one_electron_levels_in_the_gap_eV": {"HSE06": ["1.86 (×2): empty, 50% on Ru, 35% on S, 15% on Hf"], "r²SCAN+rVV10 with spin–orbit coupling": ["1.05 (×4): empty"]}, "charge_correction_eV": 2.07, "nearest_atoms": ["Ru 0.00 0.00 2.28", "S 0.00 2.03 1.28", "S 1.76 -1.01 1.28", "S -1.76 -1.01 1.28", "Hf 0.00 0.00 -0.46"], "next_states_found": [{"higher_by_eV": {"HSE06": 0.18}, "net_spin_μB": 2, "structure": "One Ru lies 0.05 Å beyond the sheet's outer plane of atoms, in line with a site of S on the sheet's far side along the normal, with 4 S at 2.29 (×3) and 2.37 Å and 3 Hf at 2.83 Å. The sheet bends by 0.2 Å across the cell."}, {"higher_by_eV": {"HSE06": 0.24}, "net_spin_μB": 4, "structure": "One Ru lies 0.95 Å beyond the sheet's outer plane of atoms, in line with a site of S on the sheet's far side along the normal, with 3 S at 2.33 Å and 3 Hf at 3.28 Å."}]}, {"charge": 1, "method": "HSE06", "net_spin_μB": 3, "structure": "One Ru lies 0.80 Å beyond the sheet's outer plane of atoms, in line with a site of S on the sheet's far side along the normal, with 3 S at 2.35 Å and 3 Hf at 2.96 (×2) and 3.29 Å.", "largest_moments_μB": ["Ru 2.34", "S 0.16", "S 0.16", "S 0.09"], "Bader_charges_e": ["Ru +0.49"], "one_electron_levels_in_the_gap_eV": {"HSE06": ["0.03: down, filled, 68% on S, 22% on Ru, 9% on Hf", "1.52: down, empty, 41% on Ru, 36% on S, 23% on Hf"], "r²SCAN+rVV10 with spin–orbit coupling": ["0.02: filled", "0.23: filled", "0.50: empty", "1.13: empty", "1.39: empty"]}, "charge_correction_eV": 0.54, "nearest_atoms": ["Ru 0.00 0.00 2.28", "S 1.92 1.11 1.55", "S -0.14 -2.22 1.52", "S -1.99 0.99 1.52", "Hf 1.74 -1.07 0.14", "Hf -0.06 2.04 0.14", "Hf -1.96 -1.13 -0.11", "S -0.04 -0.02 -1.36"], "next_states_found": [{"higher_by_eV": {"HSE06": 0.14}, "net_spin_μB": 1, "structure": "One Ru lies 0.69 Å beyond the sheet's outer plane of atoms, in line with a site of S on the sheet's far side along the normal, with 3 S at 2.30 Å and 3 Hf at 2.92, 2.96 and 2.99 Å."}, {"higher_by_eV": {"HSE06": 0.22}, "net_spin_μB": 1, "structure": "One Ru lies 0.95 Å beyond the sheet's outer plane of atoms, in line with a site of Hf along the normal, with 3 S at 2.30, 2.32 and 2.36 Å and 1 Hf at 2.58 Å."}]}, {"charge": 0, "method": "HSE06", "net_spin_μB": 2, "structure": "One Ru lies 0.69 Å beyond the sheet's outer plane of atoms, in line with a site of S on the sheet's far side along the normal, with 3 S at 2.34 Å and 3 Hf at 2.89 Å.", "largest_moments_μB": ["Ru 1.70", "S 0.08", "S 0.08", "S 0.08"], "Bader_charges_e": ["Ru +0.20"], "one_electron_levels_in_the_gap_eV": {"HSE06": ["0.21 (×2): up, filled, 68% on S, 22% on Ru, 10% on Hf", "0.12 (×2): down, filled, 59% on S, 28% on Ru, 13% on Hf"], "r²SCAN+rVV10 with spin–orbit coupling": ["0.04 (×2): filled", "0.20 (×2): filled"]}, "nearest_atoms": ["Ru 0.00 0.00 2.20", "S 1.95 1.13 1.58", "S -1.95 1.13 1.58", "S 0.00 -2.25 1.58", "Hf 0.00 2.05 0.16", "Hf 1.78 -1.03 0.16", "Hf -1.78 -1.03 0.16", "S 0.00 0.00 -1.36"]}, {"charge": -1, "method": "HSE06", "net_spin_μB": 1, "structure": "One Ru lies 0.60 Å beyond the sheet's outer plane of atoms, in line with a site of S on the sheet's far side along the normal, with 3 S at 2.31 Å and 3 Hf at 2.82 Å.", "largest_moments_μB": ["Ru 0.94", "S 0.06"], "Bader_charges_e": ["Ru -0.03"], "one_electron_levels_in_the_gap_eV": {"HSE06": ["0.01: up, filled, 67% on S, 23% on Ru, 10% on Hf", "0.51: up, filled, 47% on S, 38% on Ru, 15% on Hf", "0.95: up, filled, 52% on Ru, 33% on S, 14% on Hf", "0.18 (×2): down, filled, 44% on S, 41% on Ru, 16% on Hf", "0.39: down, filled, 41% on Ru, 39% on S, 20% on Hf", "1.33: down, filled, 54% on Ru, 30% on S, 16% on Hf"], "r²SCAN+rVV10 with spin–orbit coupling": ["0.08 (×2): filled", "0.25: filled", "0.47: filled", "0.90: filled", "1.26: filled"]}, "charge_correction_eV": 0.43, "nearest_atoms": ["Ru 0.00 0.00 2.11", "S 0.02 -2.24 1.58", "S -1.93 1.14 1.58", "S 1.94 1.12 1.57", "Hf 1.77 -1.01 0.16", "Hf 0.01 2.04 0.16", "Hf -1.73 -1.00 0.11", "S 0.03 0.01 -1.43"]}, {"charge": -2, "method": "HSE06", "net_spin_μB": 0, "structure": "One Ru lies 0.51 Å beyond the sheet's outer plane of atoms, in line with a site of S on the sheet's far side along the normal, with 3 S at 2.28 Å and 3 Hf at 2.75 Å.", "Bader_charges_e": ["Ru -0.21"], "one_electron_levels_in_the_gap_eV": {"HSE06": ["0.33 (×2): filled, 41% on Ru, 40% on S, 20% on Hf", "0.39: filled, 50% on Ru, 32% on S, 18% on Hf", "1.42 (×2): filled, 51% on Ru, 31% on S, 19% on Hf"], "r²SCAN+rVV10 with spin–orbit coupling": ["0.14 (×2): filled", "0.22 (×2): filled", "0.27 (×2): filled", "1.27 (×4): filled"]}, "charge_correction_eV": 1.85, "nearest_atoms": ["Ru 0.00 0.00 2.03", "S 1.94 1.12 1.59", "S 0.00 -2.24 1.59", "S -1.94 1.12 1.59", "Hf 1.74 -1.00 0.14", "Hf 0.00 2.00 0.14", "Hf -1.74 -1.00 0.14", "S 0.00 0.00 -1.48"]}], "lowest_neutral_shapes_of_the_search": [{"method": "r²SCAN+rVV10, roughly, in the small cell", "above_the_lowest_eV": 0.0, "net_spin_μB": 2, "structure": "One Ru lies 0.66 Å beyond the sheet's outer plane of atoms, in line with a site of S on the sheet's far side along the normal, with 3 S at 2.32 Å and 3 Hf at 2.89 Å."}, {"method": "r²SCAN+rVV10, roughly, in the small cell", "above_the_lowest_eV": 0.72, "net_spin_μB": 2, "structure": "One Ru lies 0.88 Å beyond the sheet's outer plane of atoms, in line with a site of Hf along the normal, with 3 S at 2.35 Å and 1 Hf at 2.47 Å."}], "run_times": ["r²SCAN+rVV10 single point in our DFT code (36 atoms): 14 s on 4 vCPUs (AMD EPYC).", "r²SCAN+rVV10 rough relaxations of the search, up to eight in turn, in our DFT code, 24 runs (37 atoms): 55 to 3,859 s each on 4 vCPUs (AMD EPYC 9755).", "relaxations with a learned potential, and not DFT (37 atoms): 3 s on one shared H100.", "r²SCAN+rVV10 single point in our DFT code, 7 runs (108 to 109 atoms): 43 to 220 s each on 16 vCPUs (AMD EPYC, AMD EPYC 9755, Intel Xeon 6975P-C).", "r²SCAN+rVV10 relaxation in our DFT code, 14 runs (109 atoms): 145 to 599 s each on 16 vCPUs (AMD EPYC 9755, Intel Xeon 6975P-C).", "HSE06 single point in our DFT code (108 atoms): 17 s on one H200.", "HSE06 relaxation in our DFT code, 14 runs (109 atoms): 14 to 44 s each on one H100.", "HSE06 search for a lower electronic state in our DFT code, 5 runs (109 atoms): 34 to 100 s each on one H100.", "r²SCAN+rVV10 search for a lower electronic state in our DFT code, 7 runs (109 atoms): 374 to 1,114 s each on 16 vCPUs (AMD EPYC 9755, Intel Xeon 6975P-C).", "screened hybrid single point in our DFT code (108 atoms): 38 s on one H200.", "screened hybrid single point with a search for a lower electronic state in our DFT code, 5 runs (109 atoms): 53 to 209 s each on one H100.", "rev-vdW-DF2 single point in our DFT code (108 atoms): 30 s on 16 vCPUs (AMD EPYC).", "rev-vdW-DF2 relaxation with a search for a lower electronic state in our DFT code, 5 runs (109 atoms): 119 to 440 s each on 16 vCPUs (AMD EPYC 9755, Intel Xeon 6975P-C).", "r²SCAN+rVV10 spin–orbit single point in our DFT code (108 atoms): 22 s on one H100.", "r²SCAN+rVV10 spin–orbit single point with a search for a lower electronic state in our DFT code, 5 runs (109 atoms): 22 to 85 s each on one H100."]}